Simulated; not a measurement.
{"series": "On surfaces of HfF₄, a metal atom takes 2 I in exchange for the surface's halide", "what_changes": "the face or the site", "about": "These values are gathered from the members' own records, and the series may have further members that aren't given here. A pair of members is compared in the methods that have both. The methods disagree on it if two put it in opposite orders, each by more than any stated margin, and it's otherwise too close to tell if one is within that margin. Signs are counted likewise. A percentage is null where the mean size is within the margin. Agreement between methods doesn't show that they're right.", "quantities": [{"quantity": "the energy to take up the last ligand from its acid, in eV", "methods_and_checks": ["A model of a step in thermal atomic layer etching. Materials and reagents are varied systematically, so this pair needn't be a known or workable etch. Each value is the energy of its equation's right side less the left, so a large positive one is a very unfavourable step. What isn't in square brackets is a gas. Each gas is the one written molecule, though some would condense or form dimers, as those of Al and Ga do strongly. Plane-wave PAW DFT, with no zero-point terms. Learned potentials proposed the structures, r²SCAN+rVV10 converged them, and any other method is a single point on those. RPBE has no dispersion term, so can put a state that dispersion binds, as it does a large adsorbed molecule, far too high. This sort missed our check against the temperatures at which chlorosilanes and TiCl₄ begin to etch fluoride powders, which tests only an order. Over 17 cases, the energy of an atom's whole removal from one flat face in r²SCAN+rVV10 put 28 of 38 like pairs (74%) in the measured order, where the mark was 75% and chance gives 50%. Those cases rest on seven slabs, and no other ligand or sort of surface was tested. With two or more ligands on the atom, one search alone can miss a far lower form. "], "members": [{"member": "HfF₄(100)", "note": "[Hf with 1 I] + HI → [Hf with 2 I] + HF.", "HSE06-D3(BJ)": 0.3, "rev-vdW-DF2": 0.59, "RPBE": 1.07, "ωB97M-V": 0.39}, {"member": "HfF₄(100) with one added HfF₄ unit", "note": "[Hf with 1 I] + HI → [Hf with 2 I] + HF. It starts from a rebuilt surface, 0.09 eV below the prepared one in r²SCAN+rVV10, in which the Hf atom has 6 F as neighbours. HSE06-D3(BJ), rev-vdW-DF2 and above all RPBE put the prepared surface below the rebuilt one, which shifts their values wherever only one side is rebuilt. With 1 I, 1 of the surface's own F has gone to a new site, and that state's energy includes this, on which the methods can differ much. With 2 I, 1 of the surface's own F has gone to a new site, and that state's energy includes this, on which the methods can differ much.", "r²SCAN+rVV10": 0.39, "HSE06-D3(BJ)": 0.22, "rev-vdW-DF2": 0.41, "ωB97M-V": 0.39}, {"member": "amorphous HfF₄", "note": "[Hf with 1 I] + HI → [Hf with 2 I] + HF. Its own record lists a doubt.", "r²SCAN+rVV10": 0.45, "HSE06-D3(BJ)": 0.25, "rev-vdW-DF2": 0.49, "RPBE": 0.77, "ωB97M-V": 0.43}]}, {"quantity": "the energy for the atom to leave with its ligands, in eV", "methods_and_checks": ["A model of a step in thermal atomic layer etching. Materials and reagents are varied systematically, so this pair needn't be a known or workable etch. Each value is the energy of its equation's right side less the left, so a large positive one is a very unfavourable step. What isn't in square brackets is a gas. Each gas is the one written molecule, though some would condense or form dimers, as those of Al and Ga do strongly. Plane-wave PAW DFT, with no zero-point terms. Learned potentials proposed the structures, r²SCAN+rVV10 converged them, and any other method is a single point on those. RPBE has no dispersion term, so can put a state that dispersion binds, as it does a large adsorbed molecule, far too high. This sort missed our check against the temperatures at which chlorosilanes and TiCl₄ begin to etch fluoride powders, which tests only an order. Over 17 cases, the energy of an atom's whole removal from one flat face in r²SCAN+rVV10 put 28 of 38 like pairs (74%) in the measured order, where the mark was 75% and chance gives 50%. Those cases rest on seven slabs, and no other ligand or sort of surface was tested. With two or more ligands on the atom, one search alone can miss a far lower form. "], "members": [{"member": "HfF₄(100)", "note": "[Hf with 2 I] → [vacancy] + HfF₂I₂.", "r²SCAN+rVV10": 3.43, "HSE06-D3(BJ)": 3.16, "rev-vdW-DF2": 2.41, "RPBE": -0.14, "ωB97M-V": 3.57}, {"member": "HfF₄(100) with one added HfF₄ unit", "note": "[Hf with 2 I] → [vacancy] + HfF₂I₂. It starts from a rebuilt surface, 0.09 eV below the prepared one in r²SCAN+rVV10, in which the Hf atom has 6 F as neighbours. HSE06-D3(BJ), rev-vdW-DF2 and above all RPBE put the prepared surface below the rebuilt one, which shifts their values wherever only one side is rebuilt. With 2 I, 1 of the surface's own F has gone to a new site, and that state's energy includes this, on which the methods can differ much.", "r²SCAN+rVV10": 2.13, "HSE06-D3(BJ)": 1.77, "rev-vdW-DF2": 1.32, "ωB97M-V": 2.23}, {"member": "amorphous HfF₄", "note": "[Hf with 2 I] → [vacancy] + HfF₂I₂. Its own record lists a doubt.", "r²SCAN+rVV10": 2.88, "HSE06-D3(BJ)": 2.78, "rev-vdW-DF2": 2.1, "RPBE": 0.08, "ωB97M-V": 2.99}]}, {"quantity": "the energy of the whole removal from this site, in eV", "methods_and_checks": ["A model of a step in thermal atomic layer etching. Materials and reagents are varied systematically, so this pair needn't be a known or workable etch. Each value is the energy of its equation's right side less the left, so a large positive one is a very unfavourable step. What isn't in square brackets is a gas. Each gas is the one written molecule, though some would condense or form dimers, as those of Al and Ga do strongly. Plane-wave PAW DFT, with no zero-point terms. Learned potentials proposed the structures, r²SCAN+rVV10 converged them, and any other method is a single point on those. RPBE has no dispersion term, so can put a state that dispersion binds, as it does a large adsorbed molecule, far too high. This sort missed our check against the temperatures at which chlorosilanes and TiCl₄ begin to etch fluoride powders, which tests only an order. Over 17 cases, the energy of an atom's whole removal from one flat face in r²SCAN+rVV10 put 28 of 38 like pairs (74%) in the measured order, where the mark was 75% and chance gives 50%. Those cases rest on seven slabs, and no other ligand or sort of surface was tested. With two or more ligands on the atom, one search alone can miss a far lower form. "], "members": [{"member": "HfF₄(100)", "note": "[surface] + 2 HI → [vacancy] + HfF₂I₂ + 2 HF.", "r²SCAN+rVV10": 4.29, "HSE06-D3(BJ)": 3.67, "rev-vdW-DF2": 3.42, "RPBE": 1.52, "ωB97M-V": 4.35}, {"member": "HfF₄(100) with one added HfF₄ unit", "note": "[surface] + 2 HI → [vacancy] + HfF₂I₂ + 2 HF. It starts from a rebuilt surface, 0.09 eV below the prepared one in r²SCAN+rVV10, in which the Hf atom has 6 F as neighbours. HSE06-D3(BJ), rev-vdW-DF2 and above all RPBE put the prepared surface below the rebuilt one, which shifts their values wherever only one side is rebuilt.", "r²SCAN+rVV10": 2.85, "HSE06-D3(BJ)": 2.05, "rev-vdW-DF2": 1.99, "RPBE": -0.07, "ωB97M-V": 2.93}, {"member": "amorphous HfF₄", "note": "[surface] + 2 HI → [vacancy] + HfF₂I₂ + 2 HF. Its own record lists a doubt.", "r²SCAN+rVV10": 3.64, "HSE06-D3(BJ)": 3.17, "rev-vdW-DF2": 2.95, "RPBE": 1.43, "ωB97M-V": 3.71}], "agreement": {"margin": 0.03, "all methods but RPBE": {"on_each_member's_sign": {"agree": 3, "disagree": 0}, "on_each_pair's_order": {"agree": 3, "disagree": 0}}, "all methods": {"on_each_member's_sign": {"agree": 2, "disagree": 1}, "on_each_pair's_order": {"agree": 3, "disagree": 0}}, "HSE06-D3(BJ) against r²SCAN+rVV10": {"on_each_member's_sign": {"agree": 3, "disagree": 0}, "on_each_pair's_order": {"agree": 3, "disagree": 0}, "mean_difference": -0.63, "mean_absolute_difference_as_percent_of_the_mean_size": 17.5, "mean_absolute_difference_in_changes_between_members_as_percent_of_their_mean_size": 22.9}, "rev-vdW-DF2 against r²SCAN+rVV10": {"on_each_member's_sign": {"agree": 3, "disagree": 0}, "on_each_pair's_order": {"agree": 3, "disagree": 0}, "mean_difference": -0.807, "mean_absolute_difference_as_percent_of_the_mean_size": 22.4, "mean_absolute_difference_in_changes_between_members_as_percent_of_their_mean_size": 12.5}, "ωB97M-V against r²SCAN+rVV10": {"on_each_member's_sign": {"agree": 3, "disagree": 0}, "on_each_pair's_order": {"agree": 3, "disagree": 0}, "mean_difference": 0.07, "mean_absolute_difference_as_percent_of_the_mean_size": 1.9, "mean_absolute_difference_in_changes_between_members_as_percent_of_their_mean_size": 1.4}, "RPBE against r²SCAN+rVV10": {"on_each_member's_sign": {"agree": 2, "disagree": 1}, "on_each_pair's_order": {"agree": 3, "disagree": 0}, "mean_difference": -2.63, "mean_absolute_difference_as_percent_of_the_mean_size": 73.3, "mean_absolute_difference_in_changes_between_members_as_percent_of_their_mean_size": 49.3}}}, {"quantity": "the energy to take up the last ligand from another reagent, in eV", "methods_and_checks": ["A model of a step in thermal atomic layer etching. Materials and reagents are varied systematically, so this pair needn't be a known or workable etch. Each value is the energy of its equation's right side less the left, so a large positive one is a very unfavourable step. What isn't in square brackets is a gas. Each gas is the one written molecule, though some would condense or form dimers, as those of Al and Ga do strongly. Plane-wave PAW DFT, with no zero-point terms. Learned potentials proposed the structures, r²SCAN+rVV10 converged them, and any other method is a single point on those. RPBE has no dispersion term, so can put a state that dispersion binds, as it does a large adsorbed molecule, far too high. This sort missed our check against the temperatures at which chlorosilanes and TiCl₄ begin to etch fluoride powders, which tests only an order. Over 17 cases, the energy of an atom's whole removal from one flat face in r²SCAN+rVV10 put 28 of 38 like pairs (74%) in the measured order, where the mark was 75% and chance gives 50%. Those cases rest on seven slabs, and no other ligand or sort of surface was tested. With two or more ligands on the atom, one search alone can miss a far lower form. "], "members": [{"member": "HfF₄(100)", "note": "[Hf with 1 I] + SiI₄ → [Hf with 2 I] + SiFI₃.", "r²SCAN+rVV10": -0.11, "HSE06-D3(BJ)": -0.08, "rev-vdW-DF2": 0.09, "RPBE": 0.59, "ωB97M-V": -0.18}, {"member": "HfF₄(100) with one added HfF₄ unit", "note": "[Hf with 1 I] + SiI₄ → [Hf with 2 I] + SiFI₃. It starts from a rebuilt surface, 0.09 eV below the prepared one in r²SCAN+rVV10, in which the Hf atom has 6 F as neighbours. HSE06-D3(BJ), rev-vdW-DF2 and above all RPBE put the prepared surface below the rebuilt one, which shifts their values wherever only one side is rebuilt. With 1 I, 1 of the surface's own F has gone to a new site, and that state's energy includes this, on which the methods can differ much. With 2 I, 1 of the surface's own F has gone to a new site, and that state's energy includes this, on which the methods can differ much.", "r²SCAN+rVV10": -0.18, "HSE06-D3(BJ)": -0.15, "rev-vdW-DF2": -0.09, "RPBE": 0.0, "ωB97M-V": -0.18}, {"member": "amorphous HfF₄", "note": "[Hf with 1 I] + SiI₄ → [Hf with 2 I] + SiFI₃. Its own record lists a doubt.", "r²SCAN+rVV10": -0.12, "HSE06-D3(BJ)": -0.13, "rev-vdW-DF2": -0.01, "RPBE": 0.29, "ωB97M-V": -0.15}], "agreement": {"margin": 0.03, "all methods but RPBE": {"on_each_member's_sign": {"agree": 1, "disagree": 1, "too_close_to_tell": 1}, "on_each_pair's_order": {"agree": 0, "disagree": 0, "too_close_to_tell": 3}}, "all methods": {"on_each_member's_sign": {"agree": 0, "disagree": 2, "too_close_to_tell": 1}, "on_each_pair's_order": {"agree": 0, "disagree": 0, "too_close_to_tell": 3}}, "HSE06-D3(BJ) against r²SCAN+rVV10": {"on_each_member's_sign": {"agree": 3, "disagree": 0}, "on_each_pair's_order": {"agree": 1, "disagree": 0, "too_close_to_tell": 2}, "mean_difference": 0.0167, "mean_absolute_difference_as_percent_of_the_mean_size": 17.1, "mean_absolute_difference_in_changes_between_members_as_percent_of_their_mean_size": 57.1}, "rev-vdW-DF2 against r²SCAN+rVV10": {"on_each_member's_sign": {"agree": 1, "disagree": 1, "too_close_to_tell": 1}, "on_each_pair's_order": {"agree": 2, "disagree": 0, "too_close_to_tell": 1}, "mean_difference": 0.133, "mean_absolute_difference_as_percent_of_the_mean_size": 97.6, "mean_absolute_difference_in_changes_between_members_as_percent_of_their_mean_size": 157.1}, "ωB97M-V against r²SCAN+rVV10": {"on_each_member's_sign": {"agree": 3, "disagree": 0}, "on_each_pair's_order": {"agree": 0, "disagree": 0, "too_close_to_tell": 3}, "mean_difference": -0.0333, "mean_absolute_difference_as_percent_of_the_mean_size": 24.4, "mean_absolute_difference_in_changes_between_members_as_percent_of_their_mean_size": 100.0}, "RPBE against r²SCAN+rVV10": {"on_each_member's_sign": {"agree": 0, "disagree": 2, "too_close_to_tell": 1}, "on_each_pair's_order": {"agree": 2, "disagree": 0, "too_close_to_tell": 1}, "mean_difference": 0.43, "mean_absolute_difference_as_percent_of_the_mean_size": 314.6, "mean_absolute_difference_in_changes_between_members_as_percent_of_their_mean_size": 742.9}}}, {"quantity": "the energy of the whole removal from this site by that reagent, in eV", "methods_and_checks": ["A model of a step in thermal atomic layer etching. Materials and reagents are varied systematically, so this pair needn't be a known or workable etch. Each value is the energy of its equation's right side less the left, so a large positive one is a very unfavourable step. What isn't in square brackets is a gas. Each gas is the one written molecule, though some would condense or form dimers, as those of Al and Ga do strongly. Plane-wave PAW DFT, with no zero-point terms. Learned potentials proposed the structures, r²SCAN+rVV10 converged them, and any other method is a single point on those. RPBE has no dispersion term, so can put a state that dispersion binds, as it does a large adsorbed molecule, far too high. This sort missed our check against the temperatures at which chlorosilanes and TiCl₄ begin to etch fluoride powders, which tests only an order. Over 17 cases, the energy of an atom's whole removal from one flat face in r²SCAN+rVV10 put 28 of 38 like pairs (74%) in the measured order, where the mark was 75% and chance gives 50%. Those cases rest on seven slabs, and no other ligand or sort of surface was tested. With two or more ligands on the atom, one search alone can miss a far lower form. "], "members": [{"member": "HfF₄(100)", "note": "[surface] + 2 SiI₄ → [vacancy] + HfF₂I₂ + 2 SiFI₃.", "r²SCAN+rVV10": 3.14, "HSE06-D3(BJ)": 2.93, "rev-vdW-DF2": 2.42, "RPBE": 0.56, "ωB97M-V": 3.2}, {"member": "HfF₄(100) with one added HfF₄ unit", "note": "[surface] + 2 SiI₄ → [vacancy] + HfF₂I₂ + 2 SiFI₃. It starts from a rebuilt surface, 0.09 eV below the prepared one in r²SCAN+rVV10, in which the Hf atom has 6 F as neighbours. HSE06-D3(BJ), rev-vdW-DF2 and above all RPBE put the prepared surface below the rebuilt one, which shifts their values wherever only one side is rebuilt.", "r²SCAN+rVV10": 1.71, "HSE06-D3(BJ)": 1.3, "ωB97M-V": 1.78}, {"member": "amorphous HfF₄", "note": "[surface] + 2 SiI₄ → [vacancy] + HfF₂I₂ + 2 SiFI₃. Its own record lists a doubt.", "r²SCAN+rVV10": 2.49, "HSE06-D3(BJ)": 2.42, "rev-vdW-DF2": 1.95, "ωB97M-V": 2.56}]}]}